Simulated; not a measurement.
{"formula": "Mn3Ga2Cl8", "space_group": "C2/m", "property": "band gap", "method": {"name": "HSE06, without phonons or spin–orbit coupling", "program": "dft"}, "notes": ["Whether the gap is direct is judged in the zone of the magnetic cell, which is twice as large as the crystal's primitive cell and folds its bands.", "Excitations within a partly filled d shell can absorb light far below this gap.", "The remaining notes are on the crystal's structure and ground state.", "r²SCAN+U+rVV10 can choose the wrong magnetic order, or give one to a crystal that really has none."], "values": {"band_gap_eV": 4.37, "gap_type": "indirect", "least_direct_gap_eV": 4.46, "sizes_of_the_largest_moments_within_atomic_spheres_μB": {"Mn": 4.49}}, "structure": {"cell": {"a": 14.701, "b": 7.418, "c": 6.454, "beta": 107.88}, "sites": [["Mn", "2a", 0, 0, 0], ["Mn", "4h", 0, 0.2584, 0.5], ["Ga", "4i", 0.2812, 0, 0.8452], ["Cl", "4i", 0.0995, 0, 0.401], ["Cl", "4i", 0.3914, 0, 0.5591], ["Cl", "8j", 0.0998, 0.2392, 0.8963]], "relaxed_in": "r²SCAN+U+rVV10 (U = 1.7 eV on Mn)", "starting_structure": "a calculated one from the Alexandria database"}, "ground_state": {"method": "r²SCAN+U+rVV10", "program": "dft", "energy_above_hull_meV_per_atom": 78, "band_gap_eV": 3.72, "magnetic_order": "antiferromagnetic"}, "notes_on_the_results": {"on_the_method": {"known_error": "We have no test on such salts of divalent manganese, and in our tests on ten ionic halides without moments, to which it gave 4 to 6 eV, HSE06 was 1.1 to 2.6 eV narrower than the measured band gap."}}, "run_times": {"this_property": ["HSE06 single point with band energies (26 atoms, 12 k-points, bands at 9 k-points, spin-polarised): 58 s on 32 vCPUs (Intel Xeon)."]}}